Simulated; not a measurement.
{"material": "amorphous SiO₂/largely crystalline HfO₂ with an oxide layer of 50% Nb and 50% Ta", "family": "dipole layers between amorphous silica and largely crystalline hafnia", "design": {"dopant": "Nb", "codopant": "Ta", "share": 50}, "added_cations_1e14_per_cm2": {"Nb": 3.63, "Ta": 3.63}, "method": "Learned potentials made this structure. NEP89 quenched the two films, and PET-MAD relaxed them, and then, with every mass set to 25 u, melted the middle of the stack at 5000 K, held it at 3200 K for 4.5 ps, cooled it to 1400 K in 9 ps and then to 100 K, and relaxed it. r²SCAN at 500 eV (PAW, Γ point, dipole correction) then relaxed it for up to 12 steps, towards 0.12 eV/Å. Atoms tagged 0 stayed where the potentials put them, and those tagged 2 moved as one body. The undoped stacks' and crystalline oxides' values were calculated beforehand in the DFT code, with the same PAW files. A threshold shift is the vacuum step of a blank, which is the same stack with a layer of HfO₂, less this stack's.", "check_against_measurements": "This method missed its check: for six elements, differences between mean shifts were 0.32 V off, where 0.25 was allowed and predicting no change gives 0.44. That supports a large change's direction, and not its size. The other quantities are unchecked. No measured shift was compared for Nb.", "limits": "There is no silicon channel, gate metal or fixed charge, and the layer was put at the interface by hand. The potentials have no explicit long-range electrostatics. PET-MAD's energies favour large dipoles more than r²SCAN's do, so it probably exaggerates differences between layers. The slab's free faces can set its gap. The melt's height is fixed by an assumed volume for each oxide, which the added thickness mostly repeats.", "note": "This is one small glass. Its step scatters from glass to glass by 0.6 to 1.2 V, depending on the layer, so only the mean of many is a prediction. A state's shares are as the DFT code divides it among the atoms, and another division would give other shares.", "zero_of_the_shifts": "The blank only adds HfO₂ to HfO₂, which should shift nothing, yet its vacuum step lies 0.26 ± 0.05 V from that of the stack with no layer, for an unknown cause. So the zero of these shifts is unsure by about that much, and those from the blank were mostly more negative than the measured ones. This layer's mean shift is negative from the blank and positive from the stack with no layer, so the calculation doesn't show which way it moves a threshold.", "threshold_shift_of_all_cells_V": {"mean": -0.201, "standard_error": 0.067, "cells": 128, "mean_from_the_stack_with_no_layer": 0.063}, "r2SCAN": {"vacuum_step_hafnia_less_silica_eV": -1.988, "slab_gap_eV": 3.387, "highest_filled_state_shares": {"Si": 0.01, "O": 0.97, "Hf": 0.01, "Ta": 0.01, "Nb": 0.0}, "lowest_empty_state_shares": {"Si": 0.0, "O": 0.32, "Hf": 0.07, "Ta": 0.0, "Nb": 0.61}, "threshold_shift_V": 0.445, "largest_force_left_eV_per_angstrom": 0.106, "dopants": {"Nb": {"effective_coordination_number": 4.68, "oxygen_bond_angstrom": 1.894, "share_of_its_oxygens_on_Si": 0.33, "share_of_its_oxygens_on_Hf": 0.5}, "Ta": {"effective_coordination_number": 5.27, "oxygen_bond_angstrom": 1.939, "share_of_its_oxygens_on_Si": 0.41, "share_of_its_oxygens_on_Hf": 0.29}}, "Si_O_Si_bridges": 40, "oxygens_on_one_Si": 16, "O_O_bonds": 0}, "structure_from_the_learned_potentials": {"cell_angstrom": [10.5, 10.5, 30.0], "elements": "Si O Si Si Si O O O O Si O O Si O O O O O Si O O Si O O Si Si O Si O Si O O O O Si O O Si O Si O O O Si Si O Si Si Si O Si O O O Si O O O O O O O O Si O O O O O Si O O Hf O Hf O O O O O O Hf O O O Hf Hf O Hf O O Hf Hf Hf O O Hf O Hf O O Hf Hf Hf O Hf O O O Hf O O Hf Hf Hf O O O O O O Hf O O Hf O O O O O O O O O O Hf O O Hf Hf O O O O O O O O O Ta O Nb O O O O O O O Nb O Nb Nb Ta O Ta O O O Ta O O", "tags": "0000100111000100000111001101100111011011100001101100001110011011110010002212121222122121222221112111211221222211221221211221112222211111121111111111111111111111111111111111", "positions_angstrom": [[8.664, 9.329, 6.474], [10.185, 8.838, 6.413], [7.684, 6.596, 6.327], [7.259, 2.282, 8.753], [7.491, 7.153, 11.813], [2.057, 10.131, 6.395], [5.978, 1.662, 7.959], [3.378, 6.767, 12.391], [4.398, 0.072, 15.522], [2.762, 2.357, 9.33], [9.453, 3.037, 5.48], [3.985, 9.291, 7.87], [4.941, 5.082, 6.5], [9.929, 10.013, 10.064], [10.035, 4.465, 7.729], [1.264, 8.725, 8.458], [8.048, 9.364, 7.994], [1.68, 3.224, 8.526], [7.469, 8.053, 8.793], [3.196, 0.33, 12.362], [3.772, 7.286, 9.902], [8.848, 0.183, 16.899], [6.226, 5.941, 5.984], [8.746, 0.332, 5.863], [5.175, 4.266, 9.388], [4.428, 6.503, 11.192], [8.416, 2.32, 7.637], [9.119, 0.687, 10.875], [4.194, 3.033, 9.307], [5.539, 1.998, 6.413], [4.389, 0.881, 6.143], [10.373, 7.816, 16.135], [10.247, 7.355, 9.993], [8.072, 1.485, 9.928], [3.386, 0.126, 7.184], [2.255, 2.109, 10.821], [0.27, 4.827, 10.13], [2.026, 5.938, 6.347], [8.142, 0.227, 12.109], [4.613, 0.028, 11.678], [6.71, 3.697, 9.358], [6.88, 1.986, 5.49], [7.811, 8.13, 5.726], [4.512, 8.522, 9.171], [0.859, 4.606, 8.643], [10.308, 1.515, 11.614], [6.67, 0.683, 12.576], [1.22, 8.806, 6.837], [10.149, 6.06, 10.971], [4.696, 4.981, 10.748], [9.922, 4.499, 6.1], [8.8, 5.603, 5.705], [1.813, 5.718, 7.948], [5.887, 7.891, 8.652], [4.075, 5.398, 16.334], [1.011, 0.194, 13.796], [5.9, 6.945, 11.646], [4.932, 5.23, 8.104], [3.539, 5.602, 5.882], [1.533, 8.853, 11.136], [10.084, 0.06, 15.903], [0.9, 5.006, 5.584], [4.584, 9.663, 10.332], [0.472, 8.782, 9.868], [7.75, 8.115, 10.434], [8.615, 5.966, 11.499], [4.967, 3.49, 6.189], [1.839, 7.519, 6.094], [8.943, 9.737, 18.228], [8.409, 1.913, 6.066], [7.998, 6.759, 7.941], [3.024, 1.074, 8.428], [6.284, 5.229, 22.994], [7.396, 3.479, 22.704], [4.98, 10.421, 20.337], [10.117, 10.477, 22.506], [0.699, 3.55, 18.847], [7.726, 1.73, 24.518], [6.071, 3.789, 18.954], [4.918, 1.727, 24.47], [10.116, 3.472, 22.502], [3.62, 10.476, 24.093], [5.677, 9.879, 12.792], [2.148, 10.476, 22.701], [7.397, 10.481, 22.704], [2.47, 9.064, 18.836], [1.032, 1.726, 22.983], [8.694, 5.284, 20.806], [1.034, 8.726, 22.986], [2.476, 8.727, 24.515], [2.475, 1.729, 24.509], [8.872, 3.476, 24.091], [1.034, 5.225, 22.984], [9.895, 3.405, 20.366], [8.718, 1.582, 20.204], [8.347, 5.708, 15.786], [6.285, 8.731, 22.992], [3.581, 5.315, 20.711], [10.021, 6.936, 20.347], [0.773, 5.198, 20.891], [4.868, 10.479, 22.51], [4.544, 7.106, 20.392], [9.906, 6.143, 16.91], [8.871, 10.479, 24.093], [7.728, 5.228, 24.52], [1.809, 1.785, 18.856], [10.17, 1.727, 24.462], [4.918, 5.228, 24.468], [2.146, 6.976, 22.702], [6.282, 1.73, 22.993], [6.075, 8.691, 20.764], [0.659, 4.731, 16.083], [3.62, 6.976, 24.094], [3.618, 3.476, 24.093], [9.916, 10.318, 20.261], [10.115, 6.975, 22.502], [4.918, 8.726, 24.465], [5.634, 1.34, 11.465], [2.475, 5.226, 24.514], [0.542, 6.37, 18.641], [1.942, 2.135, 16.799], [8.874, 6.977, 24.094], [7.728, 8.733, 24.519], [0.727, 1.721, 20.772], [4.748, 3.641, 20.472], [6.083, 5.272, 20.946], [4.867, 6.977, 22.509], [10.17, 5.225, 24.459], [4.867, 3.477, 22.51], [2.147, 3.478, 22.697], [10.17, 8.722, 24.462], [2.897, 7.081, 19.135], [0.757, 8.637, 20.715], [3.591, 8.921, 20.587], [3.062, 3.068, 19.717], [7.299, 8.552, 18.837], [6.067, 6.808, 18.997], [7.396, 6.98, 22.709], [7.23, 2.027, 18.762], [2.163, 5.14, 19.226], [8.586, 6.645, 18.642], [8.71, 8.599, 20.385], [3.404, 0.472, 19.146], [5.373, 8.079, 14.989], [6.666, 1.587, 13.938], [2.529, 8.584, 14.296], [8.647, 1.678, 17.41], [5.651, 5.616, 15.989], [6.482, 10.497, 18.923], [3.864, 8.631, 15.926], [8.477, 3.803, 18.85], [1.842, 3.443, 15.516], [3.518, 4.794, 17.727], [0.729, 6.234, 12.18], [3.499, 4.256, 15.26], [7.292, 7.959, 16.813], [3.296, 6.787, 16.093], [5.798, 1.808, 20.759], [7.483, 10.326, 16.03], [7.345, 5.286, 19.439], [0.158, 8.257, 13.63], [6.023, 0.905, 15.612], [1.52, 1.388, 12.484], [1.731, 7.77, 12.668], [5.977, 2.05, 16.995], [6.939, 6.937, 15.325], [0.865, 10.462, 18.857], [1.559, 2.833, 13.74], [2.03, 9.278, 16.688], [0.747, 9.239, 15.186], [4.3, 8.828, 17.753], [7.593, 7.356, 13.458]]}, "structure_after_r2SCAN": {"cell_angstrom": [10.5, 10.5, 30.0], "elements": "Si O Si Si Si O O O O Si O O Si O O O O O Si O O Si O O Si Si O Si O Si O O O O Si O O Si O Si O O O Si Si O Si Si Si O Si O O O Si O O O O O O O O Si O O O O O Si O O Hf O Hf O O O O O O Hf O O O Hf Hf O Hf O O Hf Hf Hf O O Hf O Hf O O Hf Hf Hf O Hf O O O Hf O O Hf Hf Hf O O O O O O Hf O O Hf O O O O O O O O O O Hf O O Hf Hf O O O O O O O O O Ta O Nb O O O O O O O Nb O Nb Nb Ta O Ta O O O Ta O O", "tags": "0000100111000100000111001101100111011011100001101100001110011011110010002212121222122121222221112111211221222211221221211221112222211111121111111111111111111111111111111111", "positions_angstrom": [[8.664, 9.329, 6.474], [10.185, 8.838, 6.413], [7.684, 6.596, 6.327], [7.259, 2.282, 8.753], [7.563, 7.178, 11.741], [2.057, 10.131, 6.395], [5.978, 1.662, 7.959], [3.485, 6.735, 12.438], [4.498, 0.239, 15.342], [2.815, 2.398, 9.271], [9.453, 3.037, 5.48], [3.985, 9.291, 7.87], [4.941, 5.082, 6.5], [9.945, 10.002, 10.037], [10.035, 4.465, 7.729], [1.264, 8.725, 8.458], [8.048, 9.364, 7.994], [1.68, 3.224, 8.526], [7.469, 8.053, 8.793], [3.279, 0.438, 12.286], [3.804, 7.281, 9.936], [8.991, 0.404, 16.611], [6.226, 5.941, 5.984], [8.746, 0.332, 5.863], [5.213, 4.274, 9.372], [4.491, 6.477, 11.203], [8.416, 2.32, 7.637], [9.184, 0.721, 10.811], [4.246, 3.045, 9.209], [5.539, 1.998, 6.413], [4.389, 0.881, 6.143], [10.431, 8.025, 16.048], [10.268, 7.36, 9.99], [8.094, 1.482, 9.897], [3.386, 0.126, 7.184], [2.38, 2.242, 10.79], [0.292, 4.819, 10.132], [2.026, 5.938, 6.347], [8.239, 0.317, 12.085], [4.685, 0.11, 11.606], [6.748, 3.712, 9.35], [6.88, 1.986, 5.49], [7.811, 8.13, 5.726], [4.512, 8.522, 9.171], [0.859, 4.606, 8.643], [10.401, 1.596, 11.425], [6.752, 0.826, 12.432], [1.22, 8.806, 6.837], [10.203, 6.066, 10.967], [4.727, 4.954, 10.747], [9.922, 4.499, 6.1], [8.8, 5.603, 5.705], [1.813, 5.718, 7.948], [5.887, 7.891, 8.652], [4.22, 5.561, 16.042], [1.032, 0.227, 13.583], [5.98, 6.906, 11.627], [4.932, 5.23, 8.104], [3.539, 5.602, 5.882], [1.594, 8.876, 11.09], [10.287, 0.257, 15.711], [0.9, 5.006, 5.584], [4.621, 9.655, 10.328], [0.492, 8.784, 9.864], [7.79, 8.148, 10.405], [8.663, 5.966, 11.475], [4.967, 3.49, 6.189], [1.839, 7.519, 6.094], [9.082, 10.002, 17.973], [8.409, 1.913, 6.066], [7.998, 6.759, 7.941], [3.024, 1.074, 8.428], [6.508, 5.438, 22.671], [7.619, 3.688, 22.38], [5.163, 10.621, 20.013], [10.341, 10.686, 22.183], [0.889, 3.752, 18.533], [7.95, 1.939, 24.194], [6.269, 4.021, 18.63], [5.141, 1.936, 24.146], [10.34, 3.681, 22.179], [3.843, 10.686, 23.77], [5.769, 10.033, 12.733], [2.371, 10.685, 22.378], [7.621, 10.69, 22.381], [2.574, 9.249, 18.677], [1.256, 1.935, 22.66], [8.901, 5.49, 20.515], [1.258, 8.936, 22.662], [2.699, 8.937, 24.192], [2.698, 1.938, 24.186], [9.095, 3.686, 23.768], [1.258, 5.434, 22.661], [10.102, 3.623, 20.052], [8.913, 1.807, 19.891], [8.455, 5.839, 15.642], [6.508, 8.94, 22.669], [3.806, 5.508, 20.404], [10.223, 7.145, 20.039], [0.983, 5.396, 20.585], [5.092, 10.688, 22.187], [4.742, 7.309, 20.075], [10.057, 6.279, 16.679], [9.095, 10.688, 23.77], [7.952, 5.437, 24.197], [2.006, 1.987, 18.552], [10.393, 1.937, 24.139], [5.142, 5.437, 24.145], [2.37, 7.186, 22.379], [6.505, 1.939, 22.67], [6.285, 8.894, 20.44], [0.839, 4.945, 15.799], [3.844, 7.185, 23.771], [3.841, 3.686, 23.77], [10.076, 10.56, 19.953], [10.338, 7.185, 22.179], [5.142, 8.935, 24.142], [5.709, 1.392, 11.279], [2.698, 5.436, 24.191], [0.737, 6.545, 18.363], [2.168, 2.325, 16.526], [9.098, 7.186, 23.77], [7.952, 8.942, 24.196], [0.922, 1.945, 20.472], [4.951, 3.839, 20.149], [6.3, 5.461, 20.637], [5.09, 7.186, 22.186], [10.393, 5.434, 24.136], [5.09, 3.686, 22.187], [2.37, 3.688, 22.374], [10.394, 8.931, 24.138], [3.079, 7.263, 18.867], [1.006, 8.837, 20.356], [3.8, 9.105, 20.35], [3.254, 3.262, 19.436], [7.49, 8.774, 18.573], [6.267, 6.991, 18.699], [7.62, 7.189, 22.386], [7.405, 2.258, 18.444], [2.364, 5.331, 18.937], [8.785, 6.881, 18.396], [8.934, 8.819, 20.118], [3.545, 0.652, 18.91], [5.529, 8.25, 14.832], [6.709, 1.824, 13.722], [2.665, 8.753, 14.148], [8.789, 1.916, 17.078], [5.8, 5.764, 15.748], [6.661, 10.718, 18.622], [4.029, 8.807, 15.776], [8.69, 4.027, 18.541], [2.015, 3.642, 15.263], [3.674, 4.916, 17.42], [0.818, 6.256, 12.131], [3.652, 4.467, 14.921], [7.468, 8.17, 16.592], [3.444, 6.959, 15.885], [5.989, 2.012, 20.432], [7.642, 10.531, 15.733], [7.549, 5.497, 19.143], [0.301, 8.244, 13.586], [6.128, 1.078, 15.382], [1.581, 1.469, 12.356], [1.852, 7.785, 12.602], [6.094, 2.23, 16.755], [7.084, 7.1, 15.15], [1.011, 10.701, 18.566], [1.609, 2.94, 13.574], [2.178, 9.382, 16.557], [0.893, 9.355, 15.058], [4.503, 9.011, 17.587], [7.745, 7.53, 13.33]]}, "run_times": ["melt and quench of 2 cells with the learned potential PET-MAD, 64 runs (172 atoms): 2,566 to 5,999 s each on 4 vCPUs (AMD EPYC, Intel Xeon).", "r²SCAN relaxation, 128 runs (172 atoms): 135 to 1,030 s each on 16 vCPUs (AMD EPYC, Intel Xeon).", "HSE06 single point, 4 runs (172 atoms): 442 to 1,088 s each on 16 vCPUs (AMD EPYC, Intel Xeon)."]}